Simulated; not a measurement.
{"formula": "Sc3Pt2Au", "space_group": "P4/mmm", "property": "electric field gradients and quadrupole couplings", "method": {"name": "r²SCAN", "program": "dft", "known_error": "These runs use's own PAW data, which differ from the ground state's."}, "notes": ["The gradients are for atoms at rest. Vzz is the tensor's principal value of largest size. A coupling is the size of eQVzz/h, for the isotope's tabulated quadrupole moment Q (Stone, IAEA, INDC(NDS)-0833, 2021). A site's number counts its element's sites in the structure's order.", "Spin–orbit coupling is left out, which can move the gradients at and beside Pt and Au. In our tests it moved some heavy elements' by next to nothing, and Bi's in Bi₂Se₃ by over half.", "We haven't compared a gradient at Pt with measurement, so the known error doesn't cover it."], "caution": "Some of these results are doubtful; see the notes after them.", "values": {"sites": {"Sc1": {"Vzz_1e21_V_per_m2": 0.3, "asymmetry": 0.0, "isotope": "45Sc", "quadrupole_coupling_size_MHz": 1.58, "highest_NQR_line_MHz": 0.339}, "Sc2": {"Vzz_1e21_V_per_m2": null}, "Pt": {"Vzz_1e21_V_per_m2": -2.82, "asymmetry": 0.0}, "Au": {"Vzz_1e21_V_per_m2": 2.24, "asymmetry": 0.0, "Vzz_axis": "along c", "isotope": "197Au", "quadrupole_coupling_size_MHz": 29.6, "highest_NQR_line_MHz": 14.8}}}, "structure": {"cell": {"a": 3.296, "c": 10.082}, "sites": [["Sc", "1a", 0, 0, 0], ["Sc", "2g", 0, 0, 0.3236], ["Pt", "2h", 0.5, 0.5, 0.1621], ["Au", "1d", 0.5, 0.5, 0.5]], "relaxed_in": "r²SCAN", "starting_structure": "a calculated one from the Alexandria database"}, "ground_state": {"method": "r²SCAN", "program": "dft", "energy_above_hull_meV_per_atom": 7, "magnetic_order": "none"}, "notes_on_the_results": {"notes": ["In 10²¹ V/m², Vzz comes out as −0.13 (asymmetry 0.00) at Sc2. That isn't given as a value, since it changes much with the k-points.", "By Löwdin's projections in the DFT code, Au's d orbitals hold 9.61 electrons, and dxy + dx²−y² − (dxz + dyz)/2 − dz² is 0.00, with z along the axis of Vzz. These counts move charge from anions to cations, so they compare only between sites with like neighbours, and to about 0.03 electron. A positive imbalance makes Vzz more positive, but uneven p orbitals, which aren't counted, often outweigh it.", "The gradient at Pt is what is left of large parts that cancel.", "The gradient at Au is less sure than the known error says. Those of linear gold(I) were 11 to 38% too small, and those of square-planar gold(III) up to 1.9 mm/s off, most of all where the measured one is near zero.", "At Sc1 and Pt, a coarser mesh of k-points may change the gradient by up to a quarter, or by 0.04 × 10²¹ V/m² where it is small."]}, "run_times": {"this_property": ["r²SCAN single point with electric field gradients (6 atoms, 3,528 k-points): 18 s on 4 vCPUs (AMD EPYC).", "r²SCAN single point with electric field gradients on a coarser k-mesh as a check (6 atoms, 1,800 k-points): 38 s on 4 vCPUs (Intel Xeon).", "r²SCAN single point (6 atoms, 768 k-points): 14 s on 4 vCPUs (AMD EPYC).", "Together these used 4.7 vCPU-minutes."]}}